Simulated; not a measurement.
{"formula": "YRh3Ge2", "space_group": "Imma", "property": "electric field gradients and quadrupole couplings", "method": {"name": "r²SCAN", "program": "dft", "known_error": "In our tests on 74 crystals, 83 quadrupole couplings of various elements lay typically 10% from the measured ones, and within 25% four times in five, though small ones can be far off."}, "notes": ["The gradients are for atoms at rest. Vzz is the tensor's principal value of largest size. A coupling is the size of eQVzz/h, for the isotope's tabulated quadrupole moment Q (Stone, IAEA, INDC(NDS)-0833, 2021). A site's number counts its element's sites in the structure's order."], "caution": "Some of these results are doubtful; see the notes after them.", "structure": {"cell": {"a": 7.392, "b": 9.67, "c": 5.605}, "sites": [["Y", "4e", 0, 0.25, 0.7025], ["Rh", "4c", 0.25, 0.25, 0.25], ["Rh", "8f", 0.2826, 0, 0], ["Ge", "8h", 0, 0.0807, 0.2004]], "relaxed_in": "r²SCAN", "starting_structure": "a guess, made by putting other elements into another crystal's structure, and relaxing or resizing it with learned potentials"}, "values": {"sites": {"Y": {"Vzz_1e21_V_per_m2": -3.23, "asymmetry": 0.99}, "Rh1": {"Vzz_1e21_V_per_m2": 3.63, "asymmetry": 0.38}, "Rh2": {"Vzz_1e21_V_per_m2": -0.53, "asymmetry": 0.85}, "Ge": {"Vzz_1e21_V_per_m2": -9.14, "asymmetry": 0.75, "Vzz_axis": "along a", "isotope": "73Ge", "quadrupole_coupling_size_MHz": 43.3, "highest_NQR_line_MHz": 6.88}}}, "ground_state": {"method": "r²SCAN", "program": "dft", "energy_above_hull_meV_per_atom": 0, "magnetic_order": "none"}, "notes_on_the_results": {"notes": ["By Löwdin's projections, Ge's p orbital along the axis of Vzz holds 1.03 electrons, and the two across it 0.94 each on average. These counts move charge from anions to cations, so they compare only between sites with like neighbours, and to about 0.03 electron. In our tests an imbalance of under 0.2 electron followed the gradient poorly.", "At Y, Rh1 and Rh2, a coarser mesh of k-points may change the gradient by up to a quarter, or by 0.04 × 10²¹ V/m² where it is small.", "Where the asymmetry is near 1, Vzz's sign and axis say little."]}, "run_times": {"this_property": ["r²SCAN single point with electric field gradients, 2 runs (12 atoms): 19 s (1,152 k-points) and 23 s (576 k-points) on 16 vCPUs (Intel Xeon).", "r²SCAN single point (12 atoms, 576 k-points): 19 s on 16 vCPUs (Intel Xeon).", "Together these used 16 vCPU-minutes."]}}